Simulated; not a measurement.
{"formula": "MnCu3", "space_group": "Pm-3m", "property": "dilute substitutional solute", "of": {"solute": "In"}, "method": {"name": "r²SCAN supercell, relaxed in a fixed cell and corrected for its strain", "program": "dft", "known_error": "In pure non-magnetic metals, plain r²SCAN missed 22 measured heats of solution by 0.13 eV on average and up to 0.5, 32 changes of volume by 0.6 Å³ and up to 3.8, with transition metals' the worst, and 18 bindings with a vacancy by 0.07 eV and up to 0.2, and all three heats at saturation were 0.3 to 0.7 eV too high; no compound was checked; no magnet was checked in this functional."}, "notes": ["One atom of In took the place of one of Mn or Cu in an antiferromagnetic supercell of 64 atoms that repeats every 10.3 Å, and the atoms were relaxed in the fixed cell. Each of three unlike sites was calculated.", "No site between the atoms was calculated. Each relaxation kept its starting symmetry, so a lower form with less would have been missed. Zero-point motion and the entropy of vibrations are left out.", "The remaining notes are on the crystal's structure and ground state.", "r²SCAN can give a metal moments that are too large, or that the real one lacks, and can choose the wrong order."], "caution": "The crystal's structure or ground state is in some doubt; see the notes after the results.", "values": {"replaces": "Mn", "heat_of_solution_from_its_element_eV": -0.15, "chemical_potential_of_the_replaced_atom_for_that_heat_from_its_element_eV": -0.18, "heat_of_solution_at_saturation_eV": 0.04, "change_of_volume_Å3_per_solute_atom": 5.7}, "structure": {"cell": {"a": 3.673}, "sites": [["Mn", "1a", 0, 0, 0], ["Cu", "3c", 0, 0.5, 0.5]], "relaxed_in": "r²SCAN", "starting_structure": "an ordered model of a disordered alloy, made by putting other elements into a structure from the Materials Project or the Crystallography Open Database and relaxing it with the learned potential PET-OMat"}, "ground_state": {"method": "r²SCAN", "program": "dft", "energy_above_hull_meV_per_atom": 51, "magnetic_order": "antiferromagnetic"}, "notes_on_the_results": {"notes": ["Its heat of solution on Mn is −0.15 eV, counted from tetragonal In (space group I4/mmm), so dissolving it gives off heat. That is for the growth of the host that favours the solute most, with a chemical potential, counted from the element at 0 K, of −0.18 eV for Mn, in equilibrium with solid MnCu₄ (structure by analogy). It would be 0.26 eV on Cu and 0.26 eV on Cu, in the growth that favours each. At saturation the heat on Mn is 0.04 eV, with chemical potentials, counted from the elements at 0 K, of −0.19 eV for In and −0.18 eV for Mn, in equilibrium with solid MnCu₄ (structure by analogy) and solid MnCu₄In from the Materials Project. That heat depends on how stable solid MnCu₄ really is, for which only a predicted structure was used. The higher that is, the less dissolves. The host lies 51 meV per atom above its competing phases, which set the chemical potentials. Its own atoms' are on average that much higher, and one element's may be several times that, which would shift the heats.", "Relaxing moves the nearest atoms: 12 Cu by 0.06 Å outwards on average. By the cell's stress and the host's bulk modulus, each atom of In would swell the crystal by 5.7 Å³, or 46% of a mean atom's volume. For the fixed cell's strain, 0.01 eV has been taken off its energy there. The In itself has next to no moment. The cell has a net moment of 4.11 μB.", "The remaining notes are on the crystal's structure and ground state.", "Another structure of this formula, one from the Materials Project in space group P6_3/mmc, lies 16 meV per atom below the crystal.", "In its magnetic order, a distortion strains the crystal by up to 1.4%, which is averaged out in the structure that is given."]}, "run_times": {"this_property": ["Choice of a supercell: 2 s on 16 vCPUs (AMD EPYC).", "r²SCAN single point, 6 runs (spin-polarised): from 12 s (8 atoms, 1,600 k-points) to 9.5 min (64 atoms, 200 k-points) on 16 vCPUs (AMD EPYC), summing to 16 min.", "r²SCAN relaxation in a fixed cell, 6 runs (64 atoms, 3×3×3 k-mesh, spin-polarised): from 60 s (5 steps) to 3.5 min (4 steps) on 16 vCPUs (AMD EPYC), summing to 11 min.", "Together these used 7.3 vCPU-hours.", "Its runs, timed or not, include those on the perfect crystal, but not any shared ones behind its elements' energies and its competing phases."]}}